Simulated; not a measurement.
{"formula": "VOF", "space_group": "Pnma", "property": "magnetic ground state among collinear orders", "method": {"name": "r²SCAN+U (U = 1 eV on V)", "program": "dft", "known_error": "On oxides and halides with a U in our tests, it told rightly whether a magnet has a net moment or is an antiferromagnet in 158 of 184, missed measured ordered moments by 0.3 μB on average, and gave an order to 10 of 11 that really have none. Its competing phases and elements may have used any of our builds. Put on one zero, their energies agreed within 0.13 meV per atom in nine of ten, but about one magnetic run in fifty ended in another state."}, "notes": ["The moments are spins alone, and a site's is that within a sphere whose radius is about 0.4 of its atom's shortest bond.", "In our tests on oxides, the gap in r²SCAN with a U missed measured ones by 0.5 eV on average, and was about as often too wide as too narrow."], "caution": "Some of these results are doubtful; see the notes after them.", "structure": {"cell": {"a": 7.094, "b": 3.247, "c": 5.157}, "sites": [["V", "4c", 0.1557, 0.25, 0.1347], ["O", "4c", 0.3738, 0.25, 0.3978], ["F", "4c", 0.3861, 0.25, 0.884]], "relaxed_in": "r²SCAN+U (U = 1 eV on V)", "starting_structure": "a calculated one from the Materials Project"}, "values": {"magnetic_order": "ferromagnetic", "kind_of_order_is_decided_in_this_method": true, "net_moment_μB_per_formula_unit": 2.0, "magnetisation_T": 0.78, "site_moments_μB": {"V": 1.6}, "list_of_orders": [{"order": "parallel spins", "energy_meV_per_magnetic_atom": 0}, {"order": "spins opposed in 1/4 of the V–V pairs at 3.07 Å, 1/4 at 3.33 Å, half at 3.74 Å and none at 5.16 Å", "energy_meV_per_magnetic_atom": 6.1}, {"order": "spins opposed in none of the V–V pairs at 3.07 Å, half at 3.33 Å, half at 3.74 Å and all at 5.16 Å", "energy_meV_per_magnetic_atom": 6.8}, {"order": "spins opposed in all of the V–V pairs at 3.07 Å, none at 3.33 Å, all at 3.74 Å and none at 5.16 Å", "energy_meV_per_magnetic_atom": 9.0}]}, "ground_state": {"method": "r²SCAN+U", "program": "dft", "energy_above_hull_meV_per_atom": 31}, "notes_on_the_results": {"notes": ["By their coarse meshes of k-points, the list's energies can be several meV off.", "The crystal lies 31 meV per atom above another structure of this formula, one from our own calculations in space group Pmn2_1.", "This is the lowest state found from 15 collinear starts. The list's distances and energies, per V, are from rougher runs with fewer k-points, on the structure relaxed from parallel spins. With the two compared states relaxed and with the full k-points, the best other state of short period (spins opposed in none of the pairs at 3.07 Å, half at 3.33 Å, half at 3.74 Å and all at 5.16 Å) lies 6.7 meV per V higher. An order that turns over less often, as with two layers up and two down, or unevenly, as with one spin in four, lies closer to parallel spins, at +5.5 meV per V with the full k-points, but isn't counted as the best other state. The gap depends on the magnetic order: on the k-points of the final runs in r²SCAN+U, an order with opposed spins at +6.7 meV per V has a gap about 0.5 eV wider than the given order's. The list leaves out further states, from +11.1 up.", "The electrons with a U may settle in several states, and this is the lowest that a search found in this cell."]}}